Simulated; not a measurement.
{"formula": "Ce4O4S3", "space_group": "Pbam", "property": "optical response and colour of a metal", "method": {"name": "r²SCAN", "program": "dft", "known_error": "In our tests on 21 metals, its reflectance near 633 nm missed the measured one by 4 percentage points in the median, but by 19 to 28 in copper, TiN and AuAl₂, and in an earlier test by 38 in VN."}, "notes": ["The spectrum is that of independent particles, without local fields or spin–orbit coupling. The free electrons' damping isn't calculated, but taken as 0.1 eV. The transitions between bands are smeared by 0.1 eV, and their lifetimes, which would smooth peaks and dips, are left out.", "A reflectance is a flat surface's at normal incidence, and the colour is that of its mirror reflection in daylight. They and ε are means over polarisations. The film is free-standing and has that mean ε, and the sunlight is AM1.5G. The sphere is far smaller than the wavelength, and a value for a range is a mean over photon energy.", "These are the figures of the magnetic order that is given, and can change much with that order. The plasma energy and colour can be far off if the moments are false. Correlation, which makes the electrons of a narrow f band heavier, is left out, so the real plasma energies are probably lower. r²SCAN misplaces the f levels of Ce, so the transitions from or to them are unreliable.", "The lowest plasmon is taken as the first energy at which ε₁ rises through zero with an ε₂ under 2, or under 5 if that zero is sharp. The strongest peak of energy loss can lie far higher. Over 8 eV ε₁ often grazes zero, so the plasmon can be many eV wide, and another zero could have counted. Its energy hasn't been tested against measurement.", "The remaining notes are on the crystal's structure and ground state.", "r²SCAN leaves the 4f electron of trivalent Ce at the Fermi level, which can make an insulator a metal. A partly filled 4f shell has several states in r²SCAN, and a calculation can end in one that is up to 0.1 eV per atom above the lowest.", "Without a U, r²SCAN can turn an insulating oxide or halide with moments into a metal.", "r²SCAN can give a metal moments that are too large, or that the real one lacks, and can choose the wrong order."], "caution": "The crystal's structure or ground state is in some doubt; see the notes after the results.", "values": {"unscreened_plasma_energy_of_free_electrons_eV": 0.43, "polarisation_of_plasmon_and_onset": "along c", "lowest_plasmon_eV": 15.8, "interband_onset_eV": null, "reflectance_percent": {"450 nm": 29, "550 nm": 29, "633 nm": 28, "650 nm": 27}, "permittivity_at_633_nm": {"ε1": 10, "ε2": 1.8}, "interband_ε2": {"0.5 eV": 3.6, "0.75 eV": 1.7, "1 eV": 0.77, "1.25 eV": 0.08, "1.5 eV": 0.38, "2 eV": 2.2, "3 eV": 5.9, "5 eV": 2.1}, "colour_CIELAB": {"L*": 61, "a*": -1, "b*": 1, "C*": 1}, "sunlight_absorbed_by_an_opaque_piece_percent": 76, "daylight_through_a_10_nm_film_percent": 59, "width_of_hyperbolic_range_eV": 0.0, "absorption_of_a_small_sphere_in_water_um2_per_um3": {"400 to 700 nm": 7.5, "700 to 1350 nm": 0.5}, "mean_interband_ε2_from_800_to_2500_nm": 1.0}, "structure": {"cell": {"a": 6.852, "b": 14.755, "c": 3.953}, "sites": [["Ce", "4g", 0.2084, 0.3418, 0], ["Ce", "4h", 0.2171, 0.5773, 0.5], ["O", "4g", 0.1188, 0.6221, 0], ["O", "4h", 0.1397, 0.4289, 0.5], ["S", "2a", 0, 0, 0], ["S", "4h", 0.0058, 0.2201, 0.5]], "relaxed_in": "r²SCAN", "starting_structure": "a measured one from the Crystallography Open Database"}, "ground_state": {"method": "r²SCAN", "program": "dft", "energy_above_hull_meV_per_atom": 0, "magnetic_order": "ferrimagnetic", "kind_of_order_is_decided_in_this_method": false}, "notes_on_the_results": {"notes": ["The free electrons' plasma energy is 0.43 eV (0.5 along a, 0.1 along b and 0.5 along c). The plasmon is given for light polarised along c, where the crystal conducts best. That polarisation's ε₁ first rises through zero at 0.25 eV, but with an ε₂ of 5.7 that is too damped to count as a plasmon. The lowest zero that is sharp, or has little loss, is the plasmon at 15.80 eV.", "Up to 8 eV, the mean ε₂ of the transitions between bands has a local peak of 5.9 at 3.0 eV. For light polarised along c, the ε₂ of the transitions between bands is already over 1 at 0.3 eV, the lowest energy that is looked at, so no onset is given. But it falls under 1 higher up. Counting only energies below 5 eV, it stays there longest from 1.03 eV, and that stretch ends at 1.96 eV. A clear window, in which it stays under 1 just above the plasmon, is looked for only where the plasmon lies under 5 eV.", "At 633 nm, depending on the polarisation, it reflects 30% along a, 28% along b and 26% along c, a contrast of 5 points by the unrounded values.", "Between 0.5 and 5 eV, a small sphere of it in water absorbs with its most prominent peak at 3.92 eV, where its cross-section for each volume is 23 μm² per μm³ and ε is 3.4 + 3.6i for the polarisation that absorbs most. The sphere's plasmon needs ε₁ near −3.5 and a small ε₂.", "The remaining notes are on the crystal's structure and ground state.", "The magnetic order is undecided, since the lowest states are too close to rank with confidence."]}, "run_times": {"this_property": ["r²SCAN single point with independent-particle optics, with its SCF unconverged, 2 runs (22 atoms, 288 k-points, 213 empty bands, spin-polarised): 16 to 54 min each on 16 vCPUs (AMD EPYC).", "r²SCAN single point with independent-particle optics (22 atoms, 288 k-points, 213 empty bands, spin-polarised): 2.6 h on 32 vCPUs (Intel Xeon).", "Together these used 100 vCPU-hours."]}}